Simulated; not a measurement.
{"formula": "Fe2Co", "space_group": "Cmmm", "property": "magnetic moments under pressure", "method": {"name": "r²SCAN, from cells of slightly less and more volume with the shape and atoms relaxed, at 0 K", "program": "dft", "known_error": "In our tests of r²SCAN on three strongly magnetic metals, the net moment's fall with pressure was within 12% of the measured one in two of them, but three times too small in YFe₂, and in 29 crystals whose d ln m/d ln V was 1 or more, another meta-GGA found no magnetic order in half, and typically differed by a factor of two in the rest."}, "notes": ["The remaining notes are on the crystal's structure and ground state.", "r²SCAN puts the magnetic metals Cr, Fe and Co too low in energy beside many of their compounds, so one that has been made can seem unstable, most of all where that element is among its competing phases.", "r²SCAN can give a metal moments that are too large, or that the real one lacks, and can choose the wrong order."], "structure": {"cell": {"a": 4.018, "b": 12.074, "c": 2.824}, "sites": [["Fe", "2a", 0, 0, 0], ["Fe", "2c", 0.5, 0, 0.5], ["Fe", "4i", 0, 0.3323, 0], ["Co", "4j", 0, 0.1669, 0.5]], "relaxed_in": "r²SCAN", "starting_structure": "a calculated one from the Alexandria database"}, "values": {"log_moment_slope_with_log_volume": 0.49, "hydrostatic_bulk_modulus_GPa": 193}, "ground_state": {"method": "r²SCAN", "program": "dft", "energy_above_hull_meV_per_atom": 2, "magnetic_order": "ferromagnetic"}, "notes_on_the_results": {"notes": ["With 2% less and more volume (steps of 0.02 in ln V), and the shape and atoms relaxed, in the same magnetic order, the pressure changes by +4.00 and −3.73 GPa, which is a bulk modulus of 193 GPa. Each 1% of volume changes a by 0.33%, b by 0.34% and c by 0.33%.", "The integral of the spin density's size, which is 2.71 μB per atom, changes by −1.04% when squeezed and by +0.94% when stretched, so d ln m/d ln V is 0.49. The net moment changes by −0.062 and +0.052 μB per formula unit."]}, "run_times": {"this_property": ["r²SCAN relaxation in a fixed cell, 8 runs (6 atoms, 1,152 k-points, spin-polarised): from 14 s (1 step) to 25 s (4 steps) on 16 vCPUs (AMD EPYC), summing to 2.7 min."]}}